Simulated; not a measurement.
{"formula": "AgV2(PO4)(P2O7)", "space_group": "C2/c", "property": "relaxed structure and formation energy", "method": {"name": "r²SCAN+U (U = 1 eV on V)", "program": "dft", "known_error": "On oxides and halides with a U in our tests, it missed measured formation enthalpies by 0.03 eV per atom and volumes by 1% on average. Its competing phases and elements may have used any of our builds. Put on one zero, their energies agreed within 0.13 meV per atom in nine of ten, but about one magnetic run in fifty ended in another state."}, "notes": ["A learned potential took the relaxation's first steps, and DFT finished it. No distortion of lower symmetry was looked for, except any that an order of spins or orbitals brings, so the crystal may be unstable against one.", "The hull is built from a list of measured and predicted phases of these elements, in the same method. Most of those were relaxed by a learned potential and then loosely by DFT, which in a few left the potential's cell as it was.", "The energies of the metals with a U, and of O₂, F₂ and Cl₂, each have a shift that is fitted to measured formation enthalpies.", "A label such as P1 counts that element's sites, in the structure's order.", "The formation energy is relative to fcc Ag, V's fitted energy, black P (measured enthalpies usually start from red P or else from white P, which lies higher) and O₂'s fitted energy.", "In our tests on oxides, the gap in r²SCAN with a U missed measured ones by 0.5 eV on average, and was about as often too wide as too narrow.", "r²SCAN+U can choose the wrong magnetic order, or give one to a crystal that really has none."], "caution": "Some of these results are doubtful; see the notes after them.", "structure": {"cell": {"a": 11.584, "b": 8.569, "c": 8.765, "beta": 114.35}, "sites": [["Ag", "4c", 0.25, 0.25, 0], ["V", "8f", 0.1249, 0.239, 0.5406], ["P", "4e", 0, 0.9581, 0.25], ["P", "8f", 0.1121, 0.438, 0.215], ["O", "4e", 0, 0.5154, 0.25], ["O", "8f", 0.0552, 0.331, 0.0648], ["O", "8f", 0.0702, 0.0551, 0.4064], ["O", "8f", 0.1004, 0.1477, 0.7283], ["O", "8f", 0.1878, 0.344, 0.3762], ["O", "8f", 0.1875, 0.4276, 0.6927]], "relaxed_in": "r²SCAN+U (U = 1 eV on V)", "before_relaxation": {"source": "a calculated one from the Materials Project", "space_group": "C2", "cell": {"a": 11.777, "b": 8.693, "c": 8.902, "beta": 114.26}, "sites": [["Ag", "4c", 0.2493, 0, 0.2582], ["V", "4c", 0.1239, 0.5264, 0.2898], ["V", "4c", 0.1247, 0.0046, 0.7912], ["P", "2a", 0, 0.8074, 0], ["P", "2b", 0, 0.7241, 0.5], ["P", "4c", 0.1111, 0.2021, 0.4648], ["P", "4c", 0.1111, 0.3286, 0.9648], ["O", "2a", 0, 0.2518, 0], ["O", "2b", 0, 0.2792, 0.5], ["O", "4c", 0.055, 0.0958, 0.316], ["O", "4c", 0.0548, 0.4354, 0.8161], ["O", "4c", 0.0704, 0.8204, 0.6548], ["O", "4c", 0.0709, 0.7118, 0.1553], ["O", "4c", 0.0992, 0.6183, 0.4773], ["O", "4c", 0.0997, 0.9127, 0.9782], ["O", "4c", 0.1852, 0.1955, 0.9401], ["O", "4c", 0.1855, 0.3364, 0.4417], ["O", "4c", 0.1872, 0.4215, 0.125], ["O", "4c", 0.1876, 0.11, 0.6252]]}}, "values": {"formation_energy_eV_per_atom": -2.364, "energy_above_hull_meV_per_atom": 7, "band_gap_eV": 1.35, "gap_is_direct": true, "least_direct_gap_eV": 1.35, "density_g_per_cm3": 4.01, "volume_Å3_per_atom": 11.66, "magnetic_order": "ferromagnetic", "kind_of_order_is_decided_in_this_method": true, "net_moment_μB_per_formula_unit": 4.0, "dimensions_of_bonding": 3, "is_polar": false, "nearest_neighbours_Å": {"P–O": 1.51, "V–O": 1.91, "Ag–O": 2.46}, "neighbours": {"Ag": "6 O (2 at 2.46, 2 at 2.64 and 2 at 2.91 Å) [2 more O at 3.23 Å]", "V": "6 O at 1.91 to 2.11 Å [VO₆ octahedron, uneven bonds, angles 77 to 96°]", "P1 and P2": "4 O at 1.51 to 1.60 Å", "O1": "2 P at 1.60 Å (131° apart)", "O2 and O4": "1 P at 1.51 to 1.55 Å, 1 V at 1.95 to 2.06 Å (P–O–V 128 to 136°) and 1 Ag at 2.46 to 2.64 Å", "O3": "1 P at 1.52 Å and 1 V at 1.91 Å (P–O–V 158°)", "O5": "1 P at 1.55 Å and 2 V at 2.07 and 2.11 Å", "O6": "1 P at 1.51 Å, 1 V at 2.03 Å (P–O–V 129°) and 1 Ag at 2.91 Å"}, "shortest_distances_of_other_pairs_Å": {"V–V": 3.26, "Ag–V": 3.68}, "lowest_mixture_of_other_formulas": [{"formula": "AgVP2O7", "space_group": "P2_1/c", "share_of_atoms": 0.647, "formation_energy_eV_per_atom": -2.261, "structure_is_from": "the Materials Project"}, {"formula": "VPO4", "space_group": "Cmcm", "share_of_atoms": 0.353, "formation_energy_eV_per_atom": -2.574, "structure_is_from": "the Materials Project"}], "energy_above_that_mixture_meV_per_atom": 7}, "notes_on_the_results": {"notes": ["The crystal's relaxation began in space group C2 with 34 atoms in the primitive cell, and ended within 0.03 Å of the higher symmetry of space group C2/c.", "Through its 6 O, Ag shares edges with 2 V, and corners with 2 V and 6 P. Through its 6 O, V shares edges with 1 Ag and 1 V, and corners with 1 Ag and 6 P. Through its 4 O, P1 shares corners with 2 Ag and 4 V. Through its 4 O, P2 shares corners with 2 Ag, 4 V and 1 P (P–O–P 131°).", "No other structure of this formula was found to lie lower.", "Occupations of the d shells' natural orbitals, out of 1 for each spin, with U = 1 eV on V: V, majority 0.99 × 2, 0.25, 0.19, 0.15 and minority 0.21, 0.17, 0.10, 0.07, 0.05.", "The electrons with a U may settle in several states, and this is the lowest that a search found in this cell.", "The band gap is direct, at the zone-boundary point k = (1, 0, 0). Both edges of the gap belong to the majority spin. Here k is in the reciprocal axes of the conventional cell."]}, "run_times": {"relaxation_and_ground_state": ["The learned potential PET-OMat, first guess at the structure, which DFT may not use (34 atoms): 22 s on 4 vCPUs (AMD EPYC).", "r²SCAN+U single point, 16 runs (spin-polarised): from 9 s (34 atoms, 18 k-points, light settings) to 1.9 min (34 atoms, 144 k-points) on 16 vCPUs, summing to 10 min.", "r²SCAN+U single point (34 atoms, 30 k-points, light settings): 52 s on 4 vCPUs (Intel Xeon).", "r²SCAN+U search for the lowest filling of the orbitals, 2 runs (34 atoms, 9 k-points, spin-polarised, light settings): 82 s to 4.0 min each on 4 vCPUs (Intel Xeon).", "r²SCAN+U relaxation, 10 runs (spin-polarised): from 49 s (34 atoms, 30 k-points, 9 steps) to 5.2 min (68 atoms, 72 k-points, 2 steps) on 16 vCPUs, summing to 23 min.", "r²SCAN+U single point with band energies, 2 runs (34 atoms, 144 k-points, spin-polarised): 64 s (bands at 61 k-points) and 1.9 min (bands at 5 k-points) on 16 vCPUs.", "Together these used 10 vCPU-hours."]}}